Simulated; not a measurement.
{"compound": "Hf(C11H19O4)2(NMe2)2", "formula": "C26H50HfN2O8", "g_per_mol": 697.2, "ligands_with_charges_guessed_from_their_bond_lengths": {"C11H19O4": "CC(C)(C)OC(=O)C=C([O-])OC(C)(C)C, bound by 2 O in the start", "NMe2": "C[N-]C, bound by 1 N in the start"}, "crystal": "This packing is hypothetical. The start is the measured structure of Ti(C11H19O4)2(NMe2)2 (at 105 K, Baunemann et al., 2006, doi:10.1039/b601995a; COD 7007227), with its Ti replaced by Hf. A real crystal of the compound, if there is one, may pack or join in another way, which would probably make it less volatile. As it's used here, it's in P-1 and is made of molecules, with 4 C26H50HfN2O8 in a primitive cell.", "method": "Plane-wave PAW DFT in VASP 6.6.1, at 520 eV, without spin–orbit coupling. rev-vdW-DF2 relaxed the crystal, with its cell and in its starting symmetry unless a mode at Γ proved clearly unstable, and the free molecule. r²SCAN-D4, r²SCAN+rVV10 and, in all but the dearest crystals, PBE0-D4 are single points on those structures. The compound is taken to stay this crystal and to evaporate whole: melting, other crystal forms, the loss of a ligand and decomposition weren't calculated, so a value doesn't show that it can be sublimed. Each molecule is in a cube that keeps it over 9 Å from its images, with a dipole correction. The crystal's k-mesh is 2×2×1 for its energies, in a primitive cell of 11.8×12.0×24.1 Å, and repeats over at least 10.5 Å for its relaxation. PBE0's exact exchange is cut off at 7 Å in both phases. No larger or smaller molecule was tried in the vapour. Its vibrations weren't calculated, so it has no vapour pressure, and the crystal's stability is untested.", "known_errors": ["In a check against measurements, rev-vdW-DF2 met our marks for enthalpies and temperatures, but missed our mark for changes between like compounds. They're mostly halides, carbonyls, cyclopentadienyls and β-diketonates, with no amide or alkoxide. Some vibrations, single points and gases' shapes were redone after its first scores.", "On 69 measured crystals the enthalpy's mean error was 13% in rev-vdW-DF2, 13% in r²SCAN-D4, 19% in r²SCAN+rVV10 and 11% in PBE0-D4, with biases of +8%, +3%, +17% and +3%. Part of that is the measurements', as two of one compound differ by 13% on average, in the 39 that have several. In rev-vdW-DF2 the change between 92 like pairs was off by 14 kJ/mol (81% of its mean size), with the right sign in 40 of the 53 changes of 10 kJ/mol or more.", "On 29, the kelvins at which a measured pressure is reached were off by 8%, 12%, 8% and 12%, in that order of methods, and the pressures by a mean 1.0, 1.6, 1.0 and 1.7 powers of ten. For the 16 metal-organics, hypothetical packings included, log10 of the calculated pressure over the measured one averaged +1.2, +1.9, +0.1 and +2.4, and 9 M(acac)3's entropies of sublimation were 12 to 20% too high, which r²SCAN+rVV10's high enthalpies offset.", "Hypothetical packings were off by 24% in 25 enthalpies and 15% in 6 temperatures, in rev-vdW-DF2. The worst temperature, ZrBr4's, was off by -44%.", "A second DFT program, our DFT code, repeated 44 early crystals' static energies on the same structures. It differed by a mean 1.5% in r²SCAN+rVV10, but was always lower in rev-vdW-DF2: by 4 to 7% for compounds with carbon, and by up to 18% for halides.", "In small crystals, 680 eV (six tested) or finer grids (five) moved the static energies by 0.6% at most. Another 3 Å on the least vacuum and the mesh's least repeat (eleven) moved them by up to 0.3%, or 2% in SbI3. A larger cell for the vibrations moved six crystals' entropies by up to 1.6%, and their lowest optical modes by up to 7%, but in 39 whose first cell had forces of over 0.04 eV/Å it moved the entropy by up to 6%, and in 17 of those a low mode by 10 to 58%. ", "For a random 30 early molecules of over 35 atoms, a longer search of the gas's shapes, from another seed, gained at most 0.6 kJ/mol (0.3% of the static energy). "], "spin": {"net_unpaired_electrons": "0", "about": "No other spin of the crystal's own molecule was calculated."}, "sublimation": [{"change": "Hf(C11H19O4)2(NMe2)2, crystal → Hf(C11H19O4)2(NMe2)2, gas", "static_energy_kJ_per_mol": {"rev-vdW-DF2": 143.1, "r²SCAN-D4": 122.6, "r²SCAN+rVV10": 146.6, "PBE0-D4": 119.2, "range": "27.4 kJ/mol, 21% of their mean size"}, "enthalpy_at_298_K_kJ_per_mol_guessed_as_2RT_less": {"rev-vdW-DF2": 138.2, "r²SCAN-D4": 117.7, "r²SCAN+rVV10": 141.6, "PBE0-D4": 114.2, "range": "27.4 kJ/mol, 21% of their mean size"}}], "parts_of_the_first_static_energy_kJ_per_mol": {"parting_the_rigid_molecules_in_rev-vdW-DF2": 149.5, "their_relaxing_in_the_gas_in_rev-vdW-DF2": -6.3, "the_D4_term_of_r²SCAN-D4": 92.0, "the_D4_term_of_PBE0-D4": 140.6}, "in_rev-vdW-DF2": {"mean_bonds_Å": {"relaxed_crystal": {"Hf–O": 2.144, "Hf–N": 2.062}, "gas": {"Hf–O": 2.144, "Hf–N": 2.062}}, "crystal": {"density_g_per_cm3": 1.404, "short_contacts_between_molecules_Å": {"O···H": 2.39, "H···H": 2.2, "C···H": 2.82}, "space_group": "P-1", "hall_symbol": "-P 1", "cell_Å_and_degrees": [11.759, 12.008, 24.052, 99.868, 98.314, 93.418], "fractional_sites": "Hf 0.7656 0.2015 0.3947; Hf 0.2549 0.8150 0.1425; O 0.6547 0.2289 0.2143; O 0.7917 0.9045 0.2680; O 0.0832 0.3602 0.3517; O 0.8221 0.5681 0.4431; O 0.6977 0.2392 0.3108; O 0.7741 0.0444 0.3425; O 0.9293 0.2548 0.3695; O 0.7789 0.3769 0.4254; O 0.3682 0.6755 0.2935; O 0.5765 0.6487 0.1428; O 0.1493 0.4636 0.0505; O 0.1934 0.7663 0.9574; O 0.2990 0.7677 0.2223; O 0.4271 0.7602 0.1364; O 0.2046 0.6339 0.1097; O 0.2346 0.8111 0.0543; N 0.5989 0.1716 0.4098; N 0.8451 0.1595 0.4695; N 0.3217 0.9819 0.1649; N 0.0867 0.8460 0.1498; C 0.6936 0.1832 0.2603; C 0.7643 0.0096 0.2882; C 0.9829 0.3518 0.3727; C 0.8470 0.4627 0.4221; C 0.7261 0.0722 0.2464; C 0.9481 0.4565 0.3977; C 0.4986 0.1308 0.3669; C 0.5661 0.2077 0.4655; C 0.8121 0.0575 0.4903; C 0.9439 0.2245 0.5063; C 0.5831 0.3552 0.1567; C 0.5125 0.3544 0.2505; C 0.7172 0.4322 0.2480; C 0.7241 0.7949 0.3365; C 0.8447 0.7188 0.2632; C 0.9356 0.8669 0.3473; C 0.0289 0.2299 0.2597; C 0.2309 0.3164 0.2977; C 0.1480 0.1650 0.3436; C 0.7324 0.7189 0.4890; C 0.7176 0.5326 0.5220; C 0.6087 0.5534 0.4257; C 0.6168 0.3453 0.2193; C 0.8246 0.8225 0.3060; C 0.1207 0.2639 0.3129; C 0.7171 0.5902 0.4701; C 0.3751 0.7066 0.2428; C 0.4867 0.6962 0.1639; C 0.1778 0.5765 0.0591; C 0.2023 0.7354 0.0090; C 0.4676 0.6680 0.2165; C 0.1735 0.6206 0.0084; C 0.2676 0.0751 0.1440; C 0.4372 0.0183 0.1956; C 0.0537 0.9306 0.1939; C 0.9859 0.7844 0.1129; C 0.1563 0.6575 0.2910; C 0.2796 0.8361 0.3443; C 0.2999 0.6507 0.3778; C 0.7090 0.5974 0.0811; C 0.6666 0.8023 0.1048; C 0.5193 0.6561 0.0393; C 0.0620 0.4401 0.1360; C 0.1165 0.2787 0.0664; C 0.2728 0.4092 0.1318; C 0.1360 0.9623 0.9814; C 0.1869 0.8794 0.8869; C 0.3444 0.9249 0.9722; C 0.2726 0.7074 0.3260; C 0.6161 0.6788 0.0908; C 0.1511 0.3999 0.0983; C 0.2168 0.8866 0.9512; H 0.7179 0.0324 0.2017; H 0.0000 0.5345 0.3975; H 0.4463 0.0618 0.3795; H 0.5240 0.0969 0.3254; H 0.4402 0.1987 0.3603; H 0.5145 0.2827 0.4664; H 0.6432 0.2313 0.4984; H 0.5125 0.1395 0.4781; H 0.8821 0.9992 0.4914; H 0.7348 0.0109 0.4628; H 0.7919 0.0774 0.5345; H 0.9246 0.2540 0.5502; H 0.9706 0.3004 0.4898; H 0.0196 0.1738 0.5112; H 0.6580 0.3460 0.1340; H 0.5518 0.4389 0.1537; H 0.5146 0.2887 0.1354; H 0.4457 0.2853 0.2305; H 0.4754 0.4355 0.2472; H 0.5360 0.3498 0.2959; H 0.7423 0.4282 0.2933; H 0.6913 0.5176 0.2445; H 0.7926 0.4189 0.2259; H 0.7108 0.8666 0.3692; H 0.7430 0.7215 0.3571; H 0.6440 0.7721 0.3054; H 0.7662 0.6911 0.2316; H 0.8670 0.6488 0.2857; H 0.9159 0.7383 0.2403; H 0.0038 0.8919 0.3238; H 0.9651 0.7983 0.3695; H 0.9228 0.9396 0.3796; H 0.0658 0.1764 0.2261; H 0.0015 0.3063 0.2436; H 0.9526 0.1822 0.2682; H 0.2129 0.3867 0.2747; H 0.2701 0.2514 0.2702; H 0.2940 0.3488 0.3365; H 0.2111 0.1941 0.3827; H 0.1872 0.1012 0.3153; H 0.0703 0.1247 0.3548; H 0.8119 0.7440 0.5201; H 0.6587 0.7479 0.5093; H 0.7377 0.7617 0.4525; H 0.6996 0.4403 0.5096; H 0.6502 0.5661 0.5462; H 0.8010 0.5521 0.5505; H 0.6109 0.5949 0.3883; H 0.5329 0.5793 0.4452; H 0.5982 0.4609 0.4113; H 0.5261 0.6155 0.2373; H 0.1469 0.5636 0.9677; H 0.2635 0.1472 0.1794; H 0.1787 0.0477 0.1224; H 0.3156 0.1098 0.1132; H 0.4943 0.0518 0.1681; H 0.4357 0.0875 0.2325; H 0.4781 0.9479 0.2122; H 0.0003 0.9924 0.1753; H 0.1309 0.9780 0.2212; H 0.0012 0.8926 0.2219; H 0.9309 0.7385 0.1370; H 0.9306 0.8428 0.0925; H 0.0098 0.7215 0.0785; H 0.1303 0.7016 0.2554; H 0.0902 0.6646 0.3192; H 0.1594 0.5667 0.2740; H 0.3663 0.8681 0.3676; H 0.2168 0.8576 0.3735; H 0.2603 0.8791 0.3077; H 0.2984 0.5582 0.3647; H 0.2353 0.6686 0.4063; H 0.3857 0.6835 0.4018; H 0.7740 0.6058 0.1198; H 0.7524 0.6157 0.0456; H 0.6706 0.5090 0.0700; H 0.5988 0.8602 0.1117; H 0.7073 0.8217 0.0686; H 0.7329 0.8168 0.1432; H 0.4694 0.5747 0.0375; H 0.5584 0.6502 0.0000; H 0.4599 0.7233 0.0403; H 0.0839 0.5284 0.1580; H 0.0593 0.3855 0.1683; H 0.9754 0.4321 0.1104; H 0.0331 0.2742 0.0384; H 0.1089 0.2218 0.0973; H 0.1821 0.2490 0.0402; H 0.3352 0.3885 0.1023; H 0.2769 0.3472 0.1608; H 0.2986 0.4942 0.1573; H 0.0457 0.9290 0.9659; H 0.1535 0.9699 0.0280; H 0.1468 0.0477 0.9708; H 0.2438 0.8260 0.8637; H 0.1960 0.9651 0.8766; H 0.0968 0.8442 0.8718; H 0.3986 0.8637 0.9515; H 0.3663 0.9336 0.0188; H 0.3647 0.0076 0.9603"}, "gas": {"Hf(C11H19O4)2(NMe2)2": {"search": "The learned potential OrbMol-v2 relaxed 40 shaken starts, with any groups turned, and no other isomer tried. DFT relaxed the shape that it has in the crystal's start, and the potential's lowest. They ended within 0.3 kJ/mol.", "ligand_atoms_at_bonding_distance": "Hf has 2 N and 4 O", "dipole_D": 1.02, "structure_Å": "Hf 0.131 -0.536 0.789; O -2.416 -0.216 -2.812; O 1.349 -2.907 -2.624; O 1.734 3.013 -1.308; O -1.444 3.297 2.050; O -1.359 -0.240 -0.793; O 0.817 -1.873 -0.669; O 1.169 1.020 -0.356; O -0.653 1.200 1.660; N -1.118 -1.861 1.756; N 1.749 -0.725 2.053; C -1.422 -0.642 -2.001; C 0.552 -2.085 -1.911; C 1.021 2.285 -0.419; C -0.642 2.454 1.368; C -0.521 -1.533 -2.616; C 0.151 3.048 0.383; C -2.039 -2.767 1.095; C -1.272 -1.910 3.199; C 2.226 -1.998 2.559; C 2.626 0.363 2.447; C -4.314 0.904 -3.598; C -4.259 0.145 -1.205; C -2.796 2.078 -1.979; C 2.164 -4.506 -0.928; C 3.133 -4.291 -3.234; C 3.543 -2.462 -1.565; C 1.938 1.437 -3.199; C 3.218 3.590 -3.022; C 3.812 1.688 -1.495; C -3.089 4.111 3.500; C -1.610 2.235 4.274; C -3.389 1.830 2.497; C -3.447 0.746 -2.352; C 2.561 -3.534 -2.038; C 2.683 2.382 -2.257; C -2.386 2.818 3.093; H -0.660 -1.795 -3.661; H 0.092 4.123 0.231; H -1.887 -3.814 1.433; H -1.902 -2.745 0.003; H -3.100 -2.511 1.307; H -2.289 -1.593 3.518; H -0.540 -1.250 3.690; H -1.119 -2.939 3.591; H 3.228 -2.257 2.153; H 1.530 -2.808 2.289; H 2.322 -1.987 3.667; H 2.713 0.431 3.552; H 2.247 1.330 2.081; H 3.657 0.232 2.050; H -3.718 1.293 -4.436; H -5.136 1.606 -3.394; H -4.743 -0.065 -3.894; H -4.638 -0.849 -1.489; H -5.126 0.794 -0.999; H -3.663 0.051 -0.290; H -2.187 1.999 -1.071; H -3.583 2.830 -1.811; H -2.157 2.433 -2.803; H 1.766 -3.981 -0.052; H 3.051 -5.082 -0.619; H 1.407 -5.215 -1.297; H 2.405 -5.024 -3.611; H 4.047 -4.824 -2.936; H 3.381 -3.594 -4.049; H 3.714 -1.725 -2.366; H 4.508 -2.940 -1.331; H 3.184 -1.940 -0.670; H 2.619 1.116 -4.002; H 1.085 1.957 -3.663; H 1.566 0.547 -2.679; H 2.398 4.116 -3.533; H 3.948 3.261 -3.776; H 3.711 4.294 -2.336; H 4.264 2.383 -0.770; H 4.594 1.384 -2.209; H 3.455 0.799 -0.962; H -2.361 4.844 3.877; H -3.823 3.904 4.292; H -3.614 4.551 2.639; H -1.111 1.296 4.007; H -2.308 2.039 5.103; H -0.856 2.956 4.625; H -3.843 2.254 1.587; H -4.194 1.652 3.228; H -2.923 0.869 2.249"}}}, "run_times": ["r²SCAN single point on a molecule, to choose its spin, in VASP (87 atoms): 89 s on 32 vCPUs (Intel Xeon).", "rev-vdW-DF2 relaxation of a crystal and its cell in VASP (348 atoms): 8,318 s on 32 vCPUs (AMD EPYC).", "single points on a crystal, up to r²SCAN+rVV10, in VASP (348 atoms): 2,237 s on 32 vCPUs (AMD EPYC).", "single points on a crystal, up to PBE0, in VASP (348 atoms): 32,526 s on 32 vCPUs (AMD EPYC).", "rev-vdW-DF2 single point on a molecule in its crystal's shape, in VASP, 2 runs (87 atoms): 168 to 233 s each on 32 vCPUs (AMD EPYC).", "a search of a molecule's shapes, with the learned potential OrbMol-v2 (87 atoms): 605 s on 8 vCPUs (AMD EPYC).", "rev-vdW-DF2 relaxation of a molecule in VASP, 2 runs (87 atoms): 1,004 to 2,450 s each on 32 vCPUs (AMD EPYC).", "single points on a molecule, up to r²SCAN+rVV10, in VASP (87 atoms): 560 s on 32 vCPUs (AMD EPYC).", "single points on a molecule, up to PBE0, in VASP (87 atoms): 745 s on 32 vCPUs (AMD EPYC)."]}